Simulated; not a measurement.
{"formula": "Sr2Rh2O7", "space_group": "Fd-3m", "property": "magnetic ordering temperature, exchange couplings and magnons", "method": {"name": "r²SCAN linear response, with a classical Monte Carlo", "program": "The DFT code and UppASD 6.0.2"}, "notes": ["These values belong to the calculated collinear order, which may well not be the real one, and another order would have others.", "The spins are turned slightly, with all the electrons free to relax, and the energy is mapped on E = −Σ J e·e over pairs of unit vectors, so a positive J favours parallel spins.", "The Curie–Weiss temperature is much rougher than an ordering temperature, and can have the wrong sign where couplings compete.", "A coupling's neighbours are the number of such pairs that an atom of its first site has, on average.", "An element's sites are numbered as they come in the structure.", "The remaining notes are on the crystal's structure and ground state.", "Without a U, r²SCAN can turn an insulating oxide or halide with moments into a metal.", "r²SCAN can give a metal moments that are too large, or that the real one lacks, and can choose the wrong order."], "caution": "Some of these results are doubtful; see the notes after them.", "values": {"curie_temperature_K": 254, "mean_field_temperature_K": 386, "curie_weiss_temperature_K": 386, "model_keeps_the_order": true, "magnon_bandwidth_meV": 141, "mean_spins_with_what_they_induce_μB": {"Rh": 2.0}, "chief_couplings": [{"pair": "Rh–Rh", "distance_Å": 3.69, "neighbours": 6, "J_meV": 17.5}, {"pair": "Rh–Rh", "distance_Å": 6.39, "neighbours": 12, "J_meV": -0.28}, {"pair": "Rh–Rh", "distance_Å": 7.38, "neighbours": 6, "J_meV": -1.2}, {"pair": "Rh–Rh", "distance_Å": 7.38, "neighbours": 6, "J_meV": -0.1}]}, "structure": {"origin_choice": 2, "cell": {"a": 10.438}, "sites": [["Sr", "16c", 0, 0, 0], ["Rh", "16d", 0.5, 0.5, 0.5], ["O", "8a", 0.125, 0.125, 0.125], ["O", "48f", 0.432, 0.125, 0.125]], "relaxed_in": "r²SCAN", "starting_structure": "a calculated one from the Alexandria database"}, "ground_state": {"method": "r²SCAN", "program": "dft", "energy_above_hull_meV_per_atom": 79, "magnetic_order": "ferromagnetic"}, "notes_on_the_results": {"notes": ["An oxide or a halide without a gap is often a false metal, whose couplings can be far from the real crystal's.", "In this calculation it is a metal. The moments on O1 (0.30 μB) and O2 (0.28 μB) count as induced, and not as spins. Induced moments are by Hirshfeld's partitioning.", "All of one atom's couplings add up to: Rh +99.7 meV. The model fades them out between 12 and 24 Å, and each sum is of the faded ones, though the chief couplings are given whole.", "In the model this order is stable against every small turn, so no spiral, canting or other order lies lower.", "The magnons are from linear spin-wave theory without anisotropy, and the stiffness D of ħω = Dq² is 268 meV Å². That is an exchange stiffness A of 3.0 pJ/m. But the long waves depend too much on distant couplings for that to be given as a value. The higher magnons would be broadened by the electrons' spin flips.", "The response is on a k-mesh of 343 points, with a smearing of 0.1 eV.", "A metal's distant couplings converge slowly. In our test on 142 metals of up to 16 atoms, by the force theorem, a k-mesh 1.5 times as fine, with the couplings faded out by 36 Å, changed the mean-field temperature by a median 1%. It changed those stiffnesses and magnon speeds that we would give as values by a median 3%, and one in ten by over 14%, and it reversed the order's stability against small turns in 9 of the metals.", "The remaining notes are on the crystal's structure and ground state.", "The Rh ions lie on a symmetry axis and, by a rough count from the net moment, may have their d level partly filled. Uniform strains that split it led to no clearly lower state, but no run started from a Jahn–Teller distortion that alternates from ion to ion. So r²SCAN could have missed a gap that needs such a distortion, or an order of the orbitals or charges.", "The ground state leaves out spin–orbit coupling, which is strong on Rh, and can change or remove the moments, and with them the order and any gap."]}, "run_times": {"this_property": ["r²SCAN single point (22 atoms, 4×4×4 k-mesh, spin-polarised, light settings): 16 s on 4 vCPUs (Intel Xeon).", "r²SCAN single point with exchange couplings (22 atoms, 7×7×7 k-mesh, spin-polarised): 19 min on 8 vCPUs (Intel Xeon).", "UppASD, classical Heisenberg Monte Carlo temperature scan with the model's ground state and spin waves (4 spins and 1,564 couplings per cell, supercells of some thousands of spins): 5.6 min on 2 vCPUs (AMD EPYC).", "Together these used 2.8 vCPU-hours."]}}